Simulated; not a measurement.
{"material": "amorphous Sn₆₀Zn₄₀ oxide", "nominal_atomic_percent": {"O": 61.54, "Sn": 23.08, "Zn": 15.38}, "how_its_cells_were_made": "The learned potential PET-MAD-S 1.6 cooled 6 melts of about 100 atoms (starting temperature 3200 to 3500 K) at 69 to 77 K/ps, with its pressure corrected to DFT's, to 45% of their starting temperature, and then to 300 K in a few ps. VASP, in r²SCAN+rVV10 without spin, then relaxed each glass's atoms and volume at 0 K. Springs kept the hot anions from pairing. So fast a quench leaves more disorder than a real glass has, and the composition may really crystallise or unmix.", "cell": "Number 3 of 6. One cell's values scatter about the glass's.", "atoms_in_the_cell": {"O": 61, "Sn": 23, "Zn": 15}, "structure": {"method": "A learned potential's quench, last relaxed in r²SCAN+rVV10 by our DFT code.", "cubic_cell_side_angstrom": 10.772, "positions_angstrom": {"O": [[5.73, 0.39, 2.62], [8.14, 10.73, 4.15], [6.17, 9.44, 10.73], [3.06, 8.98, 4.79], [7.85, 4.28, 0.38], [8.12, 2.39, 4.84], [10.25, 6.27, 10.2], [3.06, 0.91, 7.28], [0.09, 0.07, 4.26], [1.8, 6.36, 3.46], [2.09, 4.49, 0.88], [1.43, 0.47, 1.2], [4.55, 6.2, 1.91], [2.15, 7.4, 0.85], [1.61, 2.65, 2.66], [2.17, 5.96, 9.19], [8.48, 2.15, 9.36], [2.82, 3.78, 6.84], [4.53, 7.38, 10.13], [3.87, 1.86, 1.28], [6.63, 1.09, 7.05], [10.5, 4.43, 4.58], [0.38, 3.93, 8.34], [3.51, 6.29, 5.81], [6.88, 9.6, 8.03], [8.99, 2.82, 2.44], [7.31, 6.57, 8.96], [8.32, 3.78, 7.26], [5.28, 7.91, 3.98], [0.29, 2.41, 6.27], [9.14, 0.03, 6.88], [5.78, 3.83, 7.88], [10.68, 8.18, 4.6], [0.89, 0.74, 8.76], [2.81, 2.63, 9.54], [5.67, 1.31, 9.87], [6.04, 3.07, 2.52], [4.03, 8.89, 7.79], [1.1, 9.41, 7.08], [8.68, 5.9, 6.15], [5.43, 10.0, 5.51], [8.85, 10.22, 9.82], [3.45, 4.18, 3.8], [5.9, 7.24, 7.06], [6.15, 4.77, 5.55], [5.19, 2.24, 5.06], [3.28, 0.74, 3.88], [7.34, 5.53, 3.14], [8.1, 8.37, 5.28], [6.92, 6.79, 0.86], [0.25, 8.96, 1.95], [4.91, 4.52, 10.77], [0.44, 6.19, 6.9], [1.03, 9.04, 9.61], [10.42, 5.35, 2.07], [7.99, 0.82, 1.22], [8.23, 8.58, 2.33], [3.32, 10.28, 10.21], [3.94, 9.42, 1.74], [0.09, 2.89, 0.1], [9.67, 8.17, 8.05]], "Sn": [[4.41, 8.02, 5.97], [1.88, 9.36, 0.7], [1.68, 2.43, 7.8], [10.29, 10.05, 8.41], [1.98, 2.38, 0.6], [7.48, 1.61, 3.05], [5.79, 8.18, 8.89], [4.21, 2.43, 3.23], [6.99, 5.5, 7.26], [6.18, 4.92, 1.59], [2.5, 10.11, 8.38], [6.78, 2.93, 6.21], [4.48, 9.87, 3.64], [7.41, 10.09, 6.05], [1.22, 4.52, 3.15], [7.34, 0.62, 8.98], [9.79, 7.49, 6.21], [4.88, 0.21, 0.58], [3.35, 5.89, 0.1], [8.39, 6.11, 10.57], [10.19, 4.3, 6.58], [9.64, 9.42, 3.42], [8.97, 2.5, 0.45]], "Zn": [[0.63, 4.68, 10.13], [0.6, 7.2, 8.88], [5.27, 7.92, 1.13], [8.05, 9.66, 0.74], [9.02, 4.63, 3.29], [3.67, 6.33, 3.65], [9.77, 1.33, 5.43], [2.3, 5.58, 7.27], [4.57, 0.88, 6.26], [4.23, 4.35, 5.7], [7.19, 7.36, 3.66], [1.41, 0.82, 3.15], [0.57, 7.04, 2.05], [1.3, 9.49, 5.2], [4.79, 3.13, 9.4]]}}, "density": {"method": "The volume that VASP's r²SCAN+rVV10 gave after the learned potential's quench.", "known_error": "It was 4% from the measured density (root mean square) in 45 oxide glasses and dense films.", "g_per_cm3": 6.23}, "thermal_conductivity": {"method": "Calculated by the harmonic theory of Allen and Feldman, in r²SCAN+rVV10 without spin, by our plane-wave PAW DFT code. That relaxed the cell's atoms again at its volume, to 0.003 eV/Å, and found its force constants by perturbation theory, at 500 eV and Γ. They were interpolated to 4×4×4 wavevectors, with the long-ranged forces of the Born charges. A mode's diffusivity sums its couplings to the others by the heat flux, and we gave that sum's delta function a Gaussian's standard deviation of 1 meV, which is four spacings of the lower half of the modes. The modes have Bose–Einstein statistics, and the structure is frozen at every temperature. Anharmonicity, the long free paths of sound waves, any electrons' heat and a film's interfaces are left out.", "known_error": "It usually reads low, and it failed its check on films. For about 55 bulk oxide glasses at room temperature, it gave a median 0.8 of the measured value, and 0.65 to 1.1 for eight in ten. About a quarter of those were measured as diffusivities, which we multiplied by our own heat capacities. For 19 oxide and nitride films the median was 0.8 too, but that range was 0.5 to 1.6, and it predicted the changes between one laboratory's films no better than assuming none. In–Zn and In–Ga–Zn oxides read 0.45 to 0.75, and no oxide of Hf or Zr could be checked. Other temperatures are nearly unchecked, and the cold values can be much lower still, as Si₃N₄'s was at 100 K.", "at_300_k_w_per_m_k": 0.793, "along_x_y_and_z_at_300_k_w_per_m_k": [0.766, 0.839, 0.775], "by_temperature_w_per_m_k": {"100 K": 0.451, "150 K": 0.591, "200 K": 0.685, "250 K": 0.749, "300 K": 0.793, "400 K": 0.847, "500 K": 0.877, "600 K": 0.894}}, "dielectric_response": {"method": "Perturbation theory in r²SCAN+rVV10 by our DFT code, on a shifted 2×2×2 mesh, with the ions' part from the harmonic modes at Γ. One soft mode can dominate that part in a cell.", "known_error": "These weren't themselves checked against measurements. In 356 oxide cells both constants were a median 2% above those of a method in VASP, whose static constant erred by about 25% against measured oxides. That one was 1.6 to 1.8 times too high for five of nine films with much La or Zr, and only 0.4 to 0.6 of the four highest measured constants, those of Nb₂O₅, SrTa₂O₆, LaLuO₃ and a bismuth borate.", "electronic_dielectric_constant": 4.29, "static_dielectric_constant": 13.9, "mean_born_charges_e": {"O": -2.05, "Sn": 4.01, "Zn": 2.2}}, "run_times": ["r²SCAN+rVV10 relaxation, perturbation theory with a field and Allen–Feldman sums in our DFT code (99 atoms): 659 s on 16 vCPUs (AMD EPYC)."]}